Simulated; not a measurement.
{"formula": "Li2PbO3", "space_group": "C2/c", "property": "orbital make-up of the electronic states", "method": {"name": "r²SCAN, with Löwdin's projections of the states", "program": "our DFT code", "known_error": "In our tests on 61 crystals, our DFT code and VASP agreed within 0.05 eV on a centre and 1 point on a share nine times in ten, but another choice of orbitals often changes a share by 10 to 60% of itself, and typically moves a centre by 0.1 eV, or by 0.3 for an early metal's d and 0.7 for a metal's p."}, "notes": ["Our DFT code projects the states on free atoms' orbitals, made orthogonal by Löwdin's method, and our own script averages over energy, so counts and shares are approximate.", "A shell's centre is the mean energy of the middle 80% of its filled states, over all its element's atoms, and its marks are the means around their 10% and 90% points. Its count includes its share of the bonds, so a formally empty shell has one too.", "What a shell has below the lowest energy that is counted, as in the 2s bands of N, O and F, is left out, so its count can be short.", "Energies are from the valence-band top, and states are counted down to −12 eV, or −17 for Pb 6s. A shell may have gaps between its marks, so its centre is a mean and needn't be a level. Weight in a distant band can pull a mark far out, and the centre too.", "The shares of the highest filled and the lowest empty state are means over any states that are degenerate with them. Those within 0.3 eV can differ, since a flatter band nearby can outweigh that state.", "The rest of the states lies in shells that aren't named, such as most elements' outer s, or in no orbital, as between the atoms. Most metals' empty p shells aren't projected on, so their neighbours' counts and shares take in part of that weight.", "These states are calculated without spin–orbit coupling, which would split Pb 6p.", "The remaining notes are on the crystal's structure and ground state.", "The gap in r²SCAN is typically 20 to 30% too narrow, by our tests."], "caution": "The crystal's structure or ground state is in some doubt; see the notes after the results.", "structure": {"cell": {"a": 5.398, "b": 9.28, "c": 5.464, "beta": 110.57}, "sites": [["Li", "4e", 0, 0.2425, 0.25], ["Li", "4e", 0, 0.9194, 0.25], ["Pb", "4e", 0, 0.5895, 0.25], ["O", "4c", 0.25, 0.25, 0], ["O", "8f", 0.2427, 0.4205, 0.5098]], "relaxed_in": "r²SCAN", "starting_structure": "a calculated one from the Materials Project"}, "values": {"filled_shells": {"Pb 6s": {"electrons_per_atom": 0.9, "centre_eV": -6.6, "lower_mark_eV": -7.6, "upper_mark_eV": -5.3}, "Pb 6p": {"electrons_per_atom": 0.9, "centre_eV": -3.07, "lower_mark_eV": -4.3, "upper_mark_eV": -1.6}, "O 2p": {"electrons_per_atom": 5.1, "centre_eV": -1.52, "lower_mark_eV": -4.1, "upper_mark_eV": -0.3}}, "shares_within_0.3_eV_of_the_valence_band_top_percent": {"O 2p": 96, "the rest": 4}, "shares_within_0.3_eV_of_the_conduction_band_bottom_percent": {"O 2p": 45, "Pb 6s": 23, "Pb 6p": 1, "the rest": 31}, "shares_of_the_highest_filled_state_percent": {"O 2p": 95, "the rest": 5}, "shares_of_the_lowest_empty_state_percent": {"O 2p": 42, "Pb 6s": 22, "Pb 6p": 1, "the rest": 35}}, "ground_state": {"method": "r²SCAN", "program": "our DFT code", "energy_above_hull_meV_per_atom": 0, "magnetic_order": "none"}, "notes_on_the_results": {"notes": ["The remaining notes are on the crystal's structure and ground state.", "Learned potentials relaxed some other structures of this formula and put them higher, and DFT didn't calculate them, so one may still be lower."]}, "run_times": {"this_property": ["Our DFT code, r²SCAN single point with density of states (12 atoms, 180 k-points, 1,859-point k-mesh for the density of states): 16 s on 16 vCPUs (AMD EPYC)."]}}